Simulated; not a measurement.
{"formula": "Ba2SeS", "space_group": "R-3m", "property": "quasiparticle band gap", "method": {"name": "G₀W₀ from r²SCAN, without phonons or spin–orbit coupling, but for the values that name the coupling", "program": "dft", "known_error": "In our tests on 44 semiconductors without heavy atoms, none an oxide, G₀W₀ from r²SCAN missed the measured band gap by 0.15 eV on average, and was more often too wide."}, "notes": ["For the gap with spin–orbit coupling, each band edge is moved as the coupling moves it in r²SCAN.", "Excitons absorb light below this gap: by some tens of meV in a covalent semiconductor, by up to several tenths of an eV in an oxide, and by 1 to 4 eV where molecular ions or separate groups, such as NO₂⁻ or VO₄³⁻, hold them.", "The DFT code gives the quasiparticle levels, and our own scripts extrapolate them in plane waves and k-points and interpolate them onto a denser mesh of k-points.", "Coordinates of k are in the reciprocal axes of the conventional cell."], "structure": {"cell": {"a": 4.595, "c": 22.526}, "sites": [["Ba", "6c", 0, 0, 0.2473], ["Se", "3a", 0, 0, 0], ["S", "3b", 0, 0, 0.5]], "relaxed_in": "r²SCAN+rVV10", "starting_structure": "a calculated one from the Alexandria database"}, "values": {"band_gap_eV": 3.66, "gap_type": "indirect", "valence_top_at": "Γ", "conduction_bottom_at": "zone-boundary point k = (0, 0.5, 1)", "least_direct_gap_eV": 3.87, "least_direct_gap_at": "zone-boundary point k = (0, 0.5, 1)", "numerical_error_eV": 0.08, "quasiparticle_weight_at_valence_top": 0.78, "quasiparticle_weight_at_conduction_bottom": 0.82, "gap_between_the_same_states_in_r²SCAN_eV": 2.41, "gap_between_the_same_states_with_bare_exchange_eV": 8.6, "band_gap_with_spin_orbit_eV": 3.56, "least_direct_gap_with_spin_orbit_eV": 3.76}, "ground_state": {"method": "r²SCAN+rVV10", "program": "dft", "energy_above_hull_meV_per_atom": 4, "band_gap_eV": 2.36, "magnetic_order": "none"}, "notes_on_the_results": {"notes": ["G₀W₀ starts from r²SCAN without rVV10, whose gap on this structure is 2.41 eV.", "On 49 k-points, with the screening and the empty bands cut off at 100 eV, G₀W₀'s gap is an unconverged 3.38 eV. Extrapolating the mesh, from 32 and 49 points, changes that by +0.05 eV. Extrapolating the basis, by runs with harder PAW files and cutoffs of up to 260 eV on a coarser mesh, and by a remainder that is fitted to higher cutoffs in small cells, changes it by +0.24 eV. The numerical error is about ±0.08 eV, mostly from the basis."]}, "run_times": {"this_property": ["G₀W₀@r²SCAN quasiparticle energies with their ground state, 6 runs (4 atoms): from 6 s (4 k-points, 333 bands, 100 eV screening cutoff) to 28 s (4 k-points, 1,328 bands, 260 eV screening cutoff) on 4 vCPUs (Intel Xeon), summing to 90 s.", "r²SCAN+rVV10 single point with band energies (4 atoms, 64 k-points, bands at 11 k-points): 5 s on 4 vCPUs (Intel Xeon).", "r²SCAN single point, 2 runs (4 atoms): 4 s (64 k-points) and 5 s (256 k-points) on 4 vCPUs (AMD EPYC).", "r²SCAN single point with band energies, 2 runs (4 atoms, 64 k-points): 5 s (bands at 9 k-points) and 6 s (bands at 48 k-points) on 4 vCPUs (AMD EPYC).", "r²SCAN+SOC single point with band energies (4 atoms, 64 k-points, with a search for the band edges over many further k-points): 5 s on 16 vCPUs (AMD EPYC).", "Together these used 9.0 vCPU-minutes."]}}